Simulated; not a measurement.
{"formula": "V2Rh3Zn", "space_group": "P4/mmm", "property": "altermagnetism and spin splitting", "method": {"name": "r²SCAN", "program": "dft", "known_error": "Its classing of a given order agreed with a second analysis for all 137 antiferromagnets in our tests, so it is as sure as the calculated order and structure."}, "notes": ["The remaining notes are on the crystal's structure and ground state.", "r²SCAN can give a metal moments that are too large, or that the real one lacks, and can choose the wrong order."], "structure": {"cell": {"a": 2.811, "c": 10.254}, "sites": [["V", "2g", 0, 0, 0.1731], ["Rh", "1c", 0.5, 0.5, 0], ["Rh", "2h", 0.5, 0.5, 0.3309], ["Zn", "1b", 0, 0, 0.5]], "relaxed_in": "r²SCAN", "starting_structure": "a calculated one from the Alexandria database"}, "values": {"is_altermagnet": false, "largest_spin_moment_within_a_sphere_μB": 0.96}, "ground_state": {"method": "r²SCAN", "program": "dft", "energy_above_hull_meV_per_atom": 26, "magnetic_order": "antiferromagnetic"}, "notes_on_the_results": {"notes": ["In the calculated order, spins are parallel out to 6.65 Å, and opposed in all of the V–V pairs at 6.71 Å and in none at 7.22 Å. The real crystal's pattern can be another.", "It isn't an altermagnet, since a translation takes one spin's atoms to the other's, which makes the two spins' bands the same at every k-point. None of the orders that were searched is one."]}}